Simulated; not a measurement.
{"formula": "Sr6Au5Bi", "space_group": "Cmmm", "property": "relaxed structure and formation energy", "method": {"name": "r²SCAN", "program": "dft", "known_error": "On alloys and other crystals with few anions or none in our tests, it missed measured formation enthalpies by 0.05 eV per atom and volumes by 1.5% on average. Its competing phases and elements may have used any of our builds. Put on one zero, their energies agreed within 0.13 meV per atom in nine of ten, but about one magnetic run in fifty ended in another state."}, "notes": ["A learned potential took the relaxation's first steps, and DFT finished it. No distortion of lower symmetry was looked for, except any that an order of spins or orbitals brings, so the crystal may be unstable against one.", "The values with spin–orbit coupling rest on a further run, with no atom moved. All the others leave it out.", "The hull is built from a list of measured and predicted phases of these elements, in the same method. Most of those were relaxed by a learned potential and then loosely by DFT, which in a few left the potential's cell as it was.", "In our tests the cohesive energies of 22 transition metals missed by 0.4 eV per atom on average, and a compound carries its elements' errors in proportion.", "Without spin–orbit coupling, which lowers free atoms of Tl, Pb, Bi and Po, the cohesive energy is too high.", "The states at the Fermi level are averaged over about 0.1 eV.", "A label such as Sr1 counts that element's sites, in the structure's order.", "The formation energy is relative to fcc Sr (ferromagnetic in r²SCAN, unlike the real metal; the moments lower that metal by about 8 meV per Sr atom), fcc Au and rhombohedral Bi.", "Our list of phases has no other structure of this formula, so none was compared."], "structure": {"cell": {"a": 5.441, "b": 16.456, "c": 7.784}, "sites": [["Sr", "4k", 0, 0, 0.2397], ["Sr", "8n", 0, 0.3303, 0.2445], ["Au", "2b", 0.5, 0, 0], ["Au", "4i", 0, 0.1658, 0], ["Au", "4j", 0, 0.171, 0.5], ["Bi", "2c", 0.5, 0, 0.5]], "relaxed_in": "r²SCAN", "before_relaxation": {"source": "a calculated one from the Alexandria database", "space_group": "Cmmm", "cell": {"a": 5.468, "b": 16.57, "c": 7.879}, "sites": [["Sr", "4k", 0, 0, 0.2406], ["Sr", "8n", 0, 0.3303, 0.2454], ["Au", "2b", 0.5, 0, 0], ["Au", "4i", 0, 0.1656, 0], ["Au", "4j", 0, 0.1699, 0.5], ["Bi", "2c", 0.5, 0, 0.5]]}}, "values": {"formation_energy_eV_per_atom": -0.814, "energy_above_hull_meV_per_atom": 74, "cohesive_energy_eV_per_atom": 3.33, "band_gap_eV": 0.0, "states_at_fermi_level_per_eV_per_atom": 0.55, "unenhanced_sommerfeld_coefficient_mJ_per_K2_per_mol_of_atoms": 1.3, "density_g_per_cm3": 8.19, "volume_Å3_per_atom": 29.04, "magnetic_order": "none", "formation_energy_with_spin_orbit_eV_per_atom": -0.804, "band_gap_with_spin_orbit_eV": 0.0, "states_at_fermi_level_with_spin_orbit_per_eV_per_atom": 0.5, "dimensions_of_bonding": 3, "is_polar": false, "nearest_neighbours_Å": {"Sr–Au": 3.29, "Sr–Bi": 3.39}, "neighbours": {"Sr1": "6 Au (2 at 3.30, 2 at 3.31 and 2 at 3.47 Å), 2 Bi at 3.39 Å and 5 Sr (1 at 3.73 and 4 at 3.90 Å)", "Sr2": "7 Au at 3.29 to 3.38 Å, 1 Bi at 3.43 Å and 6 Sr at 3.79 to 3.98 Å", "Au1": "8 Sr (4 at 3.30 and 4 at 3.38 Å)", "Au2": "8 Sr (4 at 3.31 and 4 at 3.32 Å) [cube]", "Au3": "8 Sr (2 at 3.29, 4 at 3.37 and 2 at 3.47 Å)", "Bi": "8 Sr (4 at 3.39 and 4 at 3.43 Å)"}, "shortest_distances_of_other_pairs_Å": {"Au–Au": 3.76, "Au–Bi": 3.89}, "lowest_mixture_of_other_formulas": [{"formula": "SrAu", "space_group": "P2_1/m", "share_of_atoms": 0.556, "formation_energy_eV_per_atom": -0.822, "structure_is_from": "the Materials Project"}, {"formula": "Sr5AuBi3", "space_group": "P6_3/mcm", "share_of_atoms": 0.25, "formation_energy_eV_per_atom": -1.094, "structure_is_from": "our own calculations"}, {"formula": "Sr3Au4", "space_group": "Immm", "share_of_atoms": 0.194, "formation_energy_eV_per_atom": -0.812, "structure_is_by_analogy": true}], "energy_above_that_mixture_meV_per_atom": 74}, "notes_on_the_results": {"notes": ["No lower state came from starting with parallel spins."]}, "run_times": {"relaxation_and_ground_state": ["The learned potential PET-MAD, first guess at the structure, which DFT may not use (12 atoms): 12 s on 4 vCPUs (AMD EPYC).", "r²SCAN single point, 2 runs (12 atoms): 10 s (24 k-points, spin-polarised) and 11 s (120 k-points, light settings) on 4 vCPUs (AMD EPYC).", "r²SCAN single point, 3 runs (12 atoms): from 15 s (120 k-points, spin-polarised, light settings) to 18 s (270 k-points) on 16 vCPUs (Intel Xeon), summing to 50 s.", "r²SCAN relaxation (12 atoms, 144 k-points, 4 steps): 19 s on 16 vCPUs (Intel Xeon).", "r²SCAN single point with band energies (12 atoms, 144 k-points, bands at 116 k-points): 16 s on 16 vCPUs (Intel Xeon).", "r²SCAN single point with density of states (12 atoms, 72 k-points, 576-point k-mesh for the density of states): 18 s on 16 vCPUs (Intel Xeon).", "r²SCAN+SOC single point with density of states (12 atoms, 72 k-points, 576-point k-mesh for the density of states): 32 s on 16 vCPUs (AMD EPYC).", "Together these used 38 vCPU-minutes."]}}